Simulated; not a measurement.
{"material": "MoS₂ on GaGeTe", "family": "stacked monolayers of unlike semiconductors", "design": {"first": "GaGeTe", "second": "MoS2"}, "method": "VASP, version 6.6.1. Each free sheet is relaxed in r²SCAN+rVV10 within its structure type, after a rough relaxation in PBEsol. Its band edges against the vacuum are HSE06's, plus the shift that spin–orbit coupling gives them in r²SCAN. A common cell of the two, strained by up to about 3% and relaxed in r²SCAN+rVV10, gives the binding energy, the spacing, and the dipole that joining makes, which is added to the free sheets' offsets.", "check_against_measurements": {"summary": "No barrier for electrons was scored against a measurement in this family. Five between dichalcogenides of Mo, W or Pt were missed by 0.07 eV on average (Baranowski 2017, Li 2021, Catanzaro 2023, Zhao 2024, Zhang 2025). The one that was found for another sheet, from MoS₂ into BN, is converted from two measurements for holes that disagree (Xing 2020, Huberich 2026), and the calculation is 1.3 eV under their mean. The barrier for holes failed its check, mostly through doubtful measurements that it missed by up to 2.8 eV, as from WSe₂ into SnS₂ (Zribi 2019). It was 0.4 to 0.5 eV too small into BN from three dichalcogenides (Ulstrup 2019, Sushko 2020, Magorrian 2022), and 0.4 too large from MoSe₂ into PbI₂ (Xiao 2020). From WS₂ into GaS it is 0.97 eV, against 0.58 for stoichiometric GaS and 0.92 for a sulphur-poor film (Lu 2021). The least change below is a guess from those misses. No binding energy was checked.", "properties": {"barrier for electrons": {"bar": "unchecked", "least_change_taken_as_resolved": "0.6 eV"}}, "failed": {"barrier for holes": "an error in a change of 1.12 eV, against a bar of 0.35 and 1.07 for predicting no change, mostly through three doubtful measurements among nine"}}, "no_result": "The search for the sheets' spacing did not settle.", "run_times": ["r²SCAN+rVV10 relaxation of a free sheet in VASP, on 8×8 k-points (6 atoms): 556 s on 16 vCPUs (AMD EPYC).", "r²SCAN and HSE06 bands of a free sheet in VASP, on 12×12 k-points (6 atoms): 1,013 s on 16 vCPUs (AMD EPYC).", "r²SCAN bands of a free sheet with spin–orbit coupling in VASP, on 24×24 k-points (6 atoms): 362 s on 16 vCPUs (AMD EPYC).", "r²SCAN+rVV10 relaxation of a free sheet in VASP, on 10×10 k-points (3 atoms): 214 s on 16 vCPUs (AMD EPYC).", "r²SCAN and HSE06 bands of a free sheet in VASP, on 18×18 k-points (3 atoms): 207 s on 16 vCPUs (AMD EPYC).", "r²SCAN bands of a free sheet with spin–orbit coupling in VASP, on 36×36 k-points (3 atoms): 238 s on 16 vCPUs (AMD EPYC).", "a step, with no result: 14,703 s on 16 vCPUs (AMD EPYC)."]}